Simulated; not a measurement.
{"formula": "LaZn2Ga2", "space_group": "I4/mmm", "property": "plasma frequency and Fermi velocity", "method": {"name": "r²SCAN", "program": "The DFT code and BoltzTraP2 26.3.1", "known_error": "In our tests on 28 metals, its plasma frequencies missed the measured ones by 13% in the median and were mostly too high, most of all in the magnets Fe and FeSn, at 1.7 and 2.6 times the measured."}, "notes": ["BoltzTraP2 interpolated the bands from 1224 irreducible k-points. The sums over the Fermi surface are at 300 K, without spin–orbit coupling. The plasma frequency is Drude's, unscreened. All electrons are taken to have one mean free path λ, which isn't calculated. Correlations that make electrons heavier are left out."], "values": {"plasma_frequency_eV": 5.54, "rms_fermi_velocity_1e5_m_per_s": 8.51, "resistivity_times_mean_free_path_1e-16_ohm_m2": 14.1, "lowest_plasma_frequency_eV": 4.65, "highest_plasma_frequency_eV": 5.94, "resistivity_times_mean_free_path_along_best_axis_1e-16_ohm_m2": 12.7, "resistivity_times_mean_free_path_along_worst_axis_1e-16_ohm_m2": 18.2}, "structure": {"cell": {"a": 4.303, "c": 10.542}, "sites": [["La", "2a", 0, 0, 0], ["Zn", "4e", 0, 0, 0.3835], ["Ga", "4d", 0, 0.5, 0.25]], "relaxed_in": "r²SCAN", "starting_structure": "a calculated one from the Alexandria database"}, "ground_state": {"method": "r²SCAN", "program": "dft", "energy_above_hull_meV_per_atom": 38, "magnetic_order": "none"}, "notes_on_the_results": {"notes": ["The plasma frequency is 5.94 eV in the ab plane and 4.65 along c, with a root mean square of 5.54. On their own k-mesh, these sums have 0.32 states per eV and atom at the Fermi level.", "The resistivity times λ is 12.7 × 10⁻¹⁶ Ω m² in the ab plane and 18.2 along c, with a harmonic mean of 14.1.", "The remaining notes are on the crystal's structure and ground state.", "The crystal lies 38 meV per atom above another structure of this formula, one from Alexandria in space group I4/mmm too but with its atoms arranged differently."]}, "run_times": {"this_property": ["r²SCAN single point with band energies, 5 runs (5 atoms, 512 k-points): from 10 s (bands at 89 k-points) to 22 s (bands at 320 k-points) on 4 vCPUs (AMD EPYC), summing to 82 s.", "r²SCAN single point with band energies, 2 runs (5 atoms, 512 k-points): 9 s (bands at 444 k-points) and 17 s (bands at 1,224 k-points) on 16 vCPUs (AMD EPYC).", "BoltzTraP2, band interpolation and Boltzmann transport, 4 runs (5 atoms): from 8 s (3 bands, 89 irreducible k-points) to 14 s (4 bands, 1,224 irreducible k-points) on 4 vCPUs (AMD EPYC), summing to 40 s.", "Together these used 15 vCPU-minutes."]}}